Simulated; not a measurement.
{"formula": "Ce2NdTb3N6", "space_group": "C2/m", "property": "relaxed structure and formation energy", "method": {"name": "r²SCAN", "program": "our DFT code", "known_error": "On compounds of trivalent lanthanides with 4f in the core in our tests, it missed measured volumes by 1.5% and five formation enthalpies by 0.1 eV per atom on average. Its competing phases and elements may have used any of our builds. Put on one zero, their energies agreed within 0.13 meV per atom in nine of ten, but about one magnetic run in fifty ended in another state."}, "notes": ["A learned potential took the relaxation's first steps, and DFT finished it. No distortion of lower symmetry was looked for, except any that an order of spins or orbitals brings, so the crystal may be unstable against one.", "The hull is built from a list of measured and predicted phases of these elements, in the same method. Most of those were relaxed by a learned potential and then loosely by DFT, which in a few left the potential's cell as it was.", "The states at the Fermi level are averaged over about 0.1 eV.", "A label such as Tb1 counts that element's sites, in the structure's order.", "Our list of phases has no other structure of this formula, so none was compared.", "Nd and Tb are calculated as trivalent, with their 4f electrons held in the core, so those moments and levels are left out. Their PAW files are pslibrary's, regenerated with an added f projector that was set by agreement with VASP.", "Holding 4f in the core leaves false steps in formation energy from one lanthanide to the next. The energy above the hull mostly cancels these steps. r²SCAN leaves the 4f electron of trivalent Ce at the Fermi level, which can make an insulator a metal. A partly filled 4f shell has several states in r²SCAN, and a calculation can end in one that is up to 0.1 eV per atom above the lowest. A frozen 4f shell overstates the lanthanides' contraction.", "r²SCAN can give a metal moments that are too large, or that the real one lacks, and can choose the wrong order.", "The moment on Ce is the spin alone, without the orbital moment, which opposes the spin and is usually larger."], "caution": "Some of these results are doubtful; see the notes after them.", "structure": {"cell": {"a": 6.133, "b": 10.622, "c": 6.143, "beta": 109.45}, "sites": [["Ce", "4g", 0, 0.3333, 0], ["Nd", "2a", 0, 0, 0], ["Tb", "2d", 0, 0.5, 0.5], ["Tb", "4h", 0, 0.167, 0.5], ["N", "4i", 0.255, 0, 0.7438], ["N", "8j", 0.245, 0.3296, 0.7459]], "relaxed_in": "r²SCAN", "before_relaxation": {"source": "a calculated one from the Alexandria database", "space_group": "C2/m", "cell": {"a": 6.139, "b": 10.635, "c": 6.134, "beta": 109.49}, "sites": [["Ce", "4g", 0, 0.3332, 0], ["Nd", "2a", 0, 0, 0], ["Tb", "2d", 0, 0.5, 0.5], ["Tb", "4h", 0, 0.167, 0.5], ["N", "4i", 0.2588, 0, 0.7472], ["N", "8j", 0.2447, 0.3284, 0.749]]}}, "values": {"formation_energy_eV_per_atom": -1.799, "energy_above_hull_meV_per_atom": 10, "band_gap_eV": 0.0, "states_at_fermi_level_per_eV_per_atom": 0.34, "unenhanced_sommerfeld_coefficient_mJ_per_K2_per_mol_of_atoms": 0.8, "density_g_per_cm3": 8.67, "volume_Å3_per_atom": 15.72, "magnetic_order_without_the_4f_moments_of_Nd_and_Tb": "antiferromagnetic", "kind_of_order_is_decided_in_this_method": false, "net_moment_without_the_4f_moments_of_Nd_and_Tb_μB_per_formula_unit": 0.0, "dimensions_of_bonding": 3, "is_polar": false, "nearest_neighbours_Å": {"Tb–N": 2.45, "Ce–N": 2.5, "Nd–N": 2.56}, "neighbours": {"Ce": "6 N (4 at 2.50 and 2 at 2.51 Å), 3 Ce at 3.54 Å, 3 Nd at 3.54 Å and 6 Tb (4 at 3.54 and 2 at 3.55 Å) [CeN₆ octahedron]", "Nd": "6 N at 2.56 Å, 6 Ce at 3.54 Å and 6 Tb (2 at 3.54 and 4 at 3.55 Å) [NdN₆ octahedron]", "Tb1": "6 N (2 at 2.45 and 4 at 2.51 Å), 6 Tb at 3.54 Å, 2 Nd at 3.54 Å and 4 Ce at 3.55 Å [TbN₆ octahedron]", "Tb2": "6 N (2 at 2.45 and 4 at 2.51 Å), 6 Tb (5 at 3.54 and 1 at 3.55 Å), 4 Ce at 3.54 Å and 2 Nd at 3.55 Å [TbN₆ octahedron]", "N1": "3 Tb (1 at 2.45 and 2 at 2.51 Å), 2 Ce at 2.51 Å and 1 Nd at 2.56 Å", "N2": "3 Tb (1 at 2.45 and 2 at 2.51 Å), 2 Ce at 2.50 Å and 1 Nd at 2.56 Å"}, "lowest_mixture_of_other_formulas": [{"formula": "CeTb5N6", "space_group": "C2/m", "share_of_atoms": 0.6, "formation_energy_eV_per_atom": -1.902, "structure_is_from": "Alexandria"}, {"formula": "CeNdN2", "space_group": "R-3m", "share_of_atoms": 0.3, "formation_energy_eV_per_atom": -1.664, "structure_is_from": "the Materials Project"}, {"formula": "Ce5NdN6", "space_group": "C2/m", "share_of_atoms": 0.1, "formation_energy_eV_per_atom": -1.686, "structure_is_from": "Alexandria"}], "energy_above_that_mixture_meV_per_atom": 10}, "notes_on_the_results": {"notes": ["Through its 6 N, Ce shares edges with 3 Ce, 3 Nd and 6 Tb, and corners with 6 Tb. Through its 6 N, Nd shares edges with 6 Ce and 6 Tb, and corners with 6 Tb. Through its 6 N, each Tb shares edges with 4 Ce, 2 Nd and 6 Tb, and corners with 4 Ce and 2 Nd.", "The formation energy is relative to fcc Ce, double hcp Nd, hcp Tb (taken without spin, though weak 5d moments would lower that metal by about 20 meV per atom in r²SCAN with 4f frozen) and N₂ molecules.", "The magnetic order is undecided, since the lowest states are too close to rank with confidence."]}, "run_times": {"relaxation_and_ground_state": ["The learned potential PET-OMat, first guess at the structure, which DFT may not use (12 atoms): 17 s on 4 vCPUs (AMD EPYC).", "Our DFT code, r²SCAN single point, 2 runs (12 atoms): 20 s (192 k-points, light settings) and 26 s (60 k-points, spin-polarised) on 4 vCPUs (Intel Xeon).", "Our DFT code, r²SCAN single point, 16 runs (spin-polarised): from 10 s (12 atoms, 192 k-points, light settings) to 60 s (48 atoms, 48 k-points, light settings) on 16 vCPUs, summing to 8.1 min.", "Our DFT code, r²SCAN relaxation (12 atoms, 6×6×6 k-mesh, spin-polarised, 6 steps): 24 s on 16 vCPUs (Intel Xeon).", "Our DFT code, r²SCAN single point with band energies (24 atoms, 256 k-points, bands at 192 k-points, spin-polarised): 52 s on 16 vCPUs (AMD EPYC).", "Together these used 2.6 vCPU-hours."]}}